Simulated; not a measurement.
{"formula": "ZrIr", "space_group": "Cmcm", "property": "optical response and colour of a metal", "method": {"name": "r²SCAN", "program": "dft", "known_error": "In our tests on 21 metals, its reflectance near 633 nm missed the measured one by 4 percentage points in the median, but by 19 to 28 in copper, TiN and AuAl₂, and in an earlier test by 38 in VN."}, "notes": ["The spectrum is that of independent particles, without local fields or spin–orbit coupling. The free electrons' damping isn't calculated, but taken as 0.1 eV. The transitions between bands are smeared by 0.1 eV, and their lifetimes, which would smooth peaks and dips, are left out.", "A reflectance is a flat surface's at normal incidence, and the colour is that of its mirror reflection in daylight. They and ε are means over polarisations. The film is free-standing and has that mean ε, and the sunlight is AM1.5G. The sphere is far smaller than the wavelength, and a value for a range is a mean over photon energy.", "The lowest plasmon is taken as the first energy at which ε₁ rises through zero with an ε₂ under 2, or under 5 if that zero is sharp. The strongest peak of energy loss can lie far higher. Over 8 eV ε₁ often grazes zero, so the plasmon can be many eV wide, and another zero could have counted. Its energy hasn't been tested against measurement.", "The remaining notes are on the crystal's structure and ground state.", "A crystal with this formula and space group has been made, but this one began from another, predicted structure, and needn't have the same arrangement of atoms."], "caution": "The crystal's structure or ground state is in some doubt; see the notes after the results.", "values": {"unscreened_plasma_energy_of_free_electrons_eV": 4.65, "least_unscreened_plasma_energy_over_polarisations_eV": 3.37, "polarisation_of_plasmon_and_onset": "along c", "lowest_plasmon_eV": 15.37, "interband_onset_eV": null, "reflectance_percent": {"450 nm": 51, "550 nm": 56, "633 nm": 54, "650 nm": 55}, "permittivity_at_633_nm": {"ε1": 5.2, "ε2": 25}, "interband_ε2": {"0.5 eV": 61, "0.75 eV": 51, "1 eV": 32, "1.25 eV": 18, "1.5 eV": 22, "2 eV": 25, "3 eV": 17, "5 eV": 15}, "colour_CIELAB": {"L*": 79, "a*": -2, "b*": 4, "C*": 4}, "sunlight_absorbed_by_an_opaque_piece_percent": 42, "daylight_through_a_10_nm_film_percent": 19, "width_of_hyperbolic_range_eV": 0.0, "absorption_of_a_small_sphere_in_water_um2_per_um3": {"400 to 700 nm": 12, "700 to 1350 nm": 4.8}, "mean_interband_ε2_from_800_to_2500_nm": 35}, "structure": {"cell": {"a": 3.178, "b": 10.214, "c": 4.484}, "sites": [["Zr", "4c", 0, 0.1424, 0.25], ["Ir", "4c", 0, 0.4076, 0.25]], "relaxed_in": "r²SCAN", "starting_structure": "a guess, made by putting other elements into another crystal's structure, and relaxing or resizing it with learned potentials"}, "ground_state": {"method": "r²SCAN", "program": "dft", "energy_above_hull_meV_per_atom": 32, "magnetic_order": "none"}, "notes_on_the_results": {"notes": ["The free electrons' plasma energy is 4.65 eV (4.7 along a, 3.4 along b and 5.6 along c). The plasmon is given for light polarised along c, where the crystal conducts best. That polarisation's ε₁ first rises through zero at 1.38 eV, but with an ε₂ of 18 that is too damped to count as a plasmon. The lowest zero that is sharp, or has little loss, is the plasmon at 15.37 eV.", "Up to 8 eV, the mean ε₂ of the transitions between bands has a local peak of 25 at 1.8 eV. For light polarised along c, the ε₂ of the transitions between bands is already over 1 at 0.3 eV, the lowest energy that is looked at, so no onset is given. A clear window, in which it stays under 1 just above the plasmon, is looked for only where the plasmon lies under 5 eV.", "At 633 nm, depending on the polarisation, it reflects 58% along a, 55% along b and 50% along c, a contrast of 8 points.", "The absorption of a small sphere of it in water has no strong, clear peak between 0.5 and 5 eV, but rises to 35 μm² per μm³ by 5 eV. The sphere's plasmon needs ε₁ near −3.5 and a small ε₂.", "From 2.03 eV to 2.98 eV, ε₁ is negative for one polarisation and positive for another, and that is the widest of several such stretches. But to count as hyperbolic it has to be larger in size than ε₂ in both, and no such range is 0.05 eV wide. Within that stretch it comes nearest at 2.40 eV, where ε is −7.5 + 18i along a, 7.5 + 23i along b and 4.2 + 19i along c.", "The remaining notes are on the crystal's structure and ground state.", "The crystal lies 32 meV per atom above another structure of this formula, one from the Materials Project in space group Cmcm too but with its atoms arranged differently."]}, "run_times": {"this_property": ["r²SCAN single point with independent-particle optics (4 atoms, 900 k-points, 450-point k-mesh for the optics, 72 bands, k·p interpolation between the k-points): 66 s on 4 vCPUs (Intel Xeon)."]}}